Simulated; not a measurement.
{"material": "amorphous Ge₃₈Ga₂₉Se₃₃", "nominal_atomic_percent": {"Ga": 29.0, "Ge": 38.0, "Se": 33.0}, "how_its_cells_were_made": "A learned potential (a NEP) cooled 6 melts of about 100 atoms (starting temperature 1200 K) at 0.7 K/ps, under 0.3 GPa, and another, PET-MAD, annealed them. VASP, in r²SCAN+rVV10 without spin, then relaxed each glass's atoms and volume at 0 K. The melts were cooled under a load, which was chosen to bring six trial glasses near their measured densities. So fast a quench leaves more disorder than a real glass has, and the composition may really crystallise or unmix.", "cell": "Number 4 of 6. One cell's values scatter about the glass's.", "atoms_in_the_cell": {"Ga": 30, "Ge": 39, "Se": 34}, "structure": {"method": "A learned potential's quench, last relaxed in r²SCAN+rVV10 by our DFT code.", "cubic_cell_side_angstrom": 13.589, "positions_angstrom": {"Ga": [[0.75, 3.95, 3.61], [12.99, 7.5, 1.35], [9.11, 5.46, 10.67], [12.42, 3.82, 9.85], [6.65, 8.25, 4.54], [12.15, 13.42, 0.95], [11.57, 3.61, 5.76], [9.03, 1.36, 10.09], [9.81, 11.17, 10.91], [8.67, 8.47, 0.2], [2.64, 5.98, 10.07], [2.06, 11.42, 9.38], [10.34, 4.66, 2.25], [9.8, 8.42, 8.26], [3.17, 9.98, 12.77], [5.5, 2.11, 9.0], [2.47, 2.11, 10.94], [4.52, 10.81, 6.55], [3.83, 8.06, 9.5], [8.86, 1.06, 7.64], [0.09, 6.83, 7.87], [6.0, 12.16, 10.52], [11.76, 10.96, 0.52], [12.79, 0.34, 10.33], [5.15, 0.85, 5.26], [1.56, 2.94, 7.3], [9.29, 0.8, 4.18], [11.77, 8.11, 11.54], [6.04, 3.06, 0.54], [8.17, 4.89, 7.05]], "Ge": [[9.52, 6.61, 3.54], [11.2, 7.66, 4.92], [5.46, 10.75, 12.49], [9.81, 0.68, 1.73], [8.4, 12.2, 1.21], [12.31, 5.89, 6.11], [3.54, 8.68, 7.16], [1.13, 13.32, 0.01], [3.65, 12.44, 4.89], [1.21, 11.84, 5.05], [6.76, 9.95, 6.31], [6.14, 8.02, 10.23], [6.6, 8.63, 12.56], [8.25, 8.5, 2.62], [1.08, 9.4, 4.45], [8.16, 11.59, 5.13], [1.16, 8.81, 6.84], [5.59, 4.7, 12.23], [12.71, 13.11, 4.29], [4.12, 11.76, 2.44], [5.78, 0.88, 13.14], [6.67, 0.94, 10.85], [1.79, 6.83, 1.72], [4.56, 4.01, 2.36], [9.52, 10.68, 13.23], [9.23, 10.76, 3.08], [12.58, 8.86, 3.34], [7.53, 9.17, 8.55], [4.47, 5.15, 6.41], [11.68, 11.1, 3.02], [6.69, 5.64, 10.21], [5.98, 12.29, 0.73], [10.03, 6.78, 12.58], [12.79, 2.74, 7.66], [4.37, 3.19, 4.79], [5.22, 6.8, 13.48], [6.06, 4.39, 8.22], [2.96, 8.1, 3.53], [4.46, 7.37, 5.35]], "Se": [[2.9, 7.46, 13.21], [8.05, 11.45, 9.25], [0.55, 12.16, 11.08], [3.48, 0.44, 12.37], [4.27, 12.03, 8.72], [7.69, 5.9, 4.94], [0.58, 11.11, 7.43], [3.18, 4.27, 11.76], [13.26, 9.17, 13.14], [6.96, 13.52, 3.91], [8.7, 2.94, 1.31], [13.48, 6.12, 10.25], [10.45, 9.46, 6.22], [2.05, 2.33, 4.93], [4.74, 9.45, 2.53], [0.66, 6.07, 4.59], [10.59, 13.5, 11.32], [12.01, 3.12, 3.38], [11.73, 5.55, 0.36], [10.05, 5.96, 8.34], [6.42, 0.59, 7.32], [5.57, 6.19, 2.2], [10.26, 3.35, 11.02], [9.9, 12.98, 6.14], [2.15, 4.35, 1.61], [3.02, 1.55, 8.67], [11.44, 9.64, 9.71], [2.03, 11.2, 1.07], [12.52, 0.42, 8.0], [0.42, 0.6, 2.41], [9.23, 2.87, 5.91], [2.29, 5.21, 7.65], [0.09, 2.35, 11.47], [2.07, 9.35, 10.61]]}}, "density": {"method": "The volume that VASP's r²SCAN+rVV10 gave after the learned potential's quench.", "known_error": "It was about 4% under the measured density in 32 chalcogenide glasses and films.", "g_per_cm3": 5.04}, "thermal_conductivity": {"method": "Calculated by the harmonic theory of Allen and Feldman, in r²SCAN+rVV10 without spin, by our plane-wave PAW DFT code. That relaxed the cell's atoms again at its volume, to 0.003 eV/Å, and found its force constants by perturbation theory, at 420 eV and Γ. They were interpolated to 4×4×4 wavevectors, with the long-ranged forces of the Born charges. A mode's diffusivity sums its couplings to the others by the heat flux, and we gave that sum's delta function a Gaussian's standard deviation of 0.51 meV, which is four spacings of the lower half of the modes. The modes have Bose–Einstein statistics, and the structure is frozen at every temperature. Anharmonicity, the long free paths of sound waves, any electrons' heat and a film's interfaces are left out.", "known_error": "It usually reads low, and it failed its check on changes. For about 35 chalcogenide glasses and films at room temperature, it gave a median of about 0.75 of the measured value, and 0.6 to 1.15 for eight in ten. Most bulk selenides read about 0.7, as did Ge₂Sb₂Te₅, the best-measured film, while one laboratory's films and two Te-rich glasses mostly read high. It followed the changes among bulk Ge–Ga–Se glasses, but among like tellurides it did worse than assuming none. Other temperatures are unchecked, and many such glasses soften or crystallise below 600 K.", "at_300_k_w_per_m_k": 0.302, "along_x_y_and_z_at_300_k_w_per_m_k": [0.305, 0.298, 0.304], "by_temperature_w_per_m_k": {"100 K": 0.252, "150 K": 0.28, "200 K": 0.292, "250 K": 0.298, "300 K": 0.302, "400 K": 0.306, "500 K": 0.307, "600 K": 0.308}}, "dielectric_response": {"method": "Perturbation theory in r²SCAN+rVV10 by our DFT code, on one shifted k-point, with the ions' part from the harmonic modes at Γ. One soft mode can dominate that part in a cell.", "known_error": "These weren't checked against measurements, and defect levels in a quenched cell's gap can inflate them. In 99 chalcogenide cells the electronic constant was a median 6% above that of a method in VASP, and the static one 9%. In this cell, the program warned that the k-points may be too few for this response.", "electronic_dielectric_constant": 13.5, "static_dielectric_constant": 20.2, "mean_born_charges_e": {"Ga": 2.17, "Ge": 0.36, "Se": -2.33}}, "run_times": ["r²SCAN+rVV10 relaxation, perturbation theory with a field and Allen–Feldman sums in our DFT code (103 atoms): 3,641 s on 16 vCPUs (AMD EPYC)."]}